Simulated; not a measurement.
{"formula": "Ca3Au2Sn", "space_group": "P4/mmm", "property": "band gap", "method": {"name": "HSE06, without phonons or spin–orbit coupling", "program": "dft", "known_error": "In our tests HSE06 closed several narrow gaps, of up to 0.3 eV, and an optical one of 0.75 eV. A zero can also be false where the real crystal has a lower symmetry."}, "structure": {"cell": {"a": 3.617, "c": 11.437}, "sites": [["Ca", "1a", 0, 0, 0], ["Ca", "2g", 0, 0, 0.3158], ["Au", "2h", 0.5, 0.5, 0.1592], ["Sn", "1d", 0.5, 0.5, 0.5]], "relaxed_in": "r²SCAN", "starting_structure": "a calculated one from the Alexandria database"}, "values": {"band_gap_eV": 0.0, "band_gap_with_spin_orbit_eV": null}, "ground_state": {"method": "r²SCAN", "program": "dft", "energy_above_hull_meV_per_atom": 35, "band_gap_eV": 0.0, "band_gap_with_spin_orbit_eV": 0.0, "magnetic_order": "none"}, "notes_on_the_results": {"notes": ["HSE06 with spin–orbit coupling wasn't run, since so plain a metal would have no gap with it either."]}, "run_times": {"this_property": ["HSE06 single point with band energies (6 atoms, 128 k-points, bands at 4 k-points): 58 s on 16 vCPUs (AMD EPYC)."]}}